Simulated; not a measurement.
{"formula": "CrCo2ZnC", "space_group": "P4/mmm", "property": "optical response and colour of a metal", "method": {"name": "r²SCAN", "program": "dft", "known_error": "In our tests on 21 metals, its reflectance near 633 nm missed the measured one by 4 percentage points in the median, but by 19 to 28 in copper, TiN and AuAl₂, and in an earlier test by 38 in VN."}, "notes": ["The spectrum is that of independent particles, without local fields or spin–orbit coupling. The free electrons' damping isn't calculated, but taken as 0.1 eV. The transitions between bands are smeared by 0.1 eV, and their lifetimes, which would smooth peaks and dips, are left out.", "A reflectance is a flat surface's at normal incidence, and the colour is that of its mirror reflection in daylight. They and ε are means over polarisations. The film is free-standing and has that mean ε, and the sunlight is AM1.5G. The sphere is far smaller than the wavelength, and a value for a range is a mean over photon energy.", "These are the figures of the magnetic order that is given, and can change much with that order. The plasma energy and colour can be far off if the moments are false.", "The lowest plasmon is taken as the first energy at which ε₁ rises through zero with an ε₂ under 2, or under 5 if that zero is sharp. The strongest peak of energy loss can lie far higher. Over 8 eV ε₁ often grazes zero, so the plasmon can be many eV wide, and another zero could have counted. Its energy hasn't been tested against measurement.", "The remaining notes are on the crystal's structure and ground state.", "r²SCAN puts the magnetic metals Cr, Fe and Co too low in energy beside many of their compounds, so one that has been made can seem unstable, most of all where that element is among its competing phases.", "r²SCAN can give a metal moments that are too large, or that the real one lacks, and can choose the wrong order."], "values": {"unscreened_plasma_energy_of_free_electrons_eV": 3.57, "least_unscreened_plasma_energy_over_polarisations_eV": 2.44, "polarisation_of_plasmon_and_onset": "along c", "lowest_plasmon_eV": 17.16, "interband_onset_eV": null, "reflectance_percent": {"450 nm": 49, "550 nm": 51, "633 nm": 54, "650 nm": 54}, "permittivity_at_633_nm": {"ε1": 2.6, "ε2": 23}, "interband_ε2": {"0.5 eV": 20, "0.75 eV": 14, "1 eV": 22, "1.25 eV": 22, "1.5 eV": 27, "2 eV": 22, "3 eV": 11, "5 eV": 8.1}, "colour_CIELAB": {"L*": 77, "a*": 1, "b*": 4, "C*": 4}, "sunlight_absorbed_by_an_opaque_piece_percent": 47, "daylight_through_a_10_nm_film_percent": 24, "width_of_hyperbolic_range_eV": 0.1, "absorption_of_a_small_sphere_in_water_um2_per_um3": {"400 to 700 nm": 16, "700 to 1350 nm": 4.1}, "mean_interband_ε2_from_800_to_2500_nm": 21}, "structure": {"cell": {"a": 3.764, "c": 3.853}, "sites": [["Cr", "1a", 0, 0, 0], ["Co", "2e", 0, 0.5, 0.5], ["Zn", "1c", 0.5, 0.5, 0], ["C", "1b", 0, 0, 0.5]], "relaxed_in": "r²SCAN", "starting_structure": "a calculated one from the Alexandria database"}, "ground_state": {"method": "r²SCAN", "program": "dft", "energy_above_hull_meV_per_atom": 111, "magnetic_order": "ferromagnetic"}, "notes_on_the_results": {"notes": ["The free electrons' plasma energy is 3.57 eV (2.4 across c and 5.1 along c). The plasmon is given for light polarised along c, where the crystal conducts best. That polarisation's ε₁ first rises through zero at 3.31 eV, but with an ε₂ of 7.9 that is too damped to count as a plasmon. The lowest zero that is sharp, or has little loss, is the plasmon at 17.16 eV.", "Up to 8 eV, the mean ε₂ of the transitions between bands has local peaks of 28 at 1.6 eV and 11 at 6.2 eV. For light polarised along c, the ε₂ of the transitions between bands is already over 1 at 0.3 eV, the lowest energy that is looked at, so no onset is given. A clear window, in which it stays under 1 just above the plasmon, is looked for only where the plasmon lies under 5 eV.", "At 633 nm, by axis, ε is 4.2 + 25i across c and −0.60 + 17i along c. Depending on the polarisation, it reflects 55% across c and 52% along c, a contrast of 3 points.", "The absorption of a small sphere of it in water has no strong, clear peak between 0.5 and 5 eV, but rises to 45 μm² per μm³ by 5 eV. The sphere's plasmon needs ε₁ near −3.5 and a small ε₂.", "From 0.64 eV to 0.74 eV the crystal is hyperbolic: ε₁ is negative for one polarisation and positive for another, and in both larger in size than ε₂. The loss matters least at 0.69 eV, where ε is 16 + 13i across c and −36 + 27i along c. Its lower end is set by the positive ε₁, and just beyond it ε is 12 + 12i across c. Its upper end is set by the negative ε₁, and just beyond it ε is −23 + 24i along c."]}, "run_times": {"this_property": ["r²SCAN single point with independent-particle optics (5 atoms, 1,600 k-points, 800-point k-mesh for the optics, 70 bands, k·p interpolation between the k-points, spin-polarised): 2.2 min on 4 vCPUs (Intel Xeon)."]}}